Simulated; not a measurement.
{"formula": "TaOI2", "space_group": "C2/m", "property": "point defect", "of": {"defect": "O vacancy"}, "method": {"name": "r²SCAN+rVV10 supercell at one k-point, searched from several starting structures in PBEsol, corrected for its size, and set against HSE06's band edges", "program": "VASP 6.6.1, with our DFT code for the band edges and the permittivity, and pydefect 0.10.1 for the correction", "known_error": "Seven anion vacancies' levels were 0.6 eV from measured ones on average; formation energies were 0.5 eV off for Schottky and Frenkel pairs, nearly all in halides, and a like calculation of neutral oxygen vacancies was 0.8 eV off."}, "notes": ["Charges from +2 to −2 were calculated, in a supercell of 48 atoms whose images lie 10.9 Å apart. There, at one mean-value k-point, away from Γ, VASP relaxed eleven defect structures with PBEsol, and then, with r²SCAN+rVV10, the best at each charge that the defect held. A relaxation stops, often at its first step in the second functional, once it is predicted to gain under 4 meV more in the first or 8 meV in the second, and that gain is counted. One that runs out of steps may have up to 50 meV left. The size correction (after Kumagai and Oba) uses a static permittivity of 6 to 43 by axis.", "The remaining notes are on the crystal's structure and ground state.", "The gap of a halide in r²SCAN+rVV10 is typically 25 to 35% too narrow, by our tests."], "caution": "Some of these results are doubtful; see the notes after them.", "structure": {"cell": {"a": 15.443, "b": 3.864, "c": 7.461, "beta": 105.29}, "sites": [["Ta", "4i", 0.0004, 0, 0.2945], ["O", "4i", 0.5007, 0, 0.2874], ["I", "4i", 0.1263, 0, 0.0679], ["I", "4i", 0.1547, 0, 0.5863]], "relaxed_in": "r²SCAN+rVV10", "starting_structure": "a measured one from the Crystallography Open Database"}, "values": {"host_band_gap_eV": 1.68, "stable_charges": null, "transition_levels": [{"charges": "+2/+1", "above_valence_band_eV": 0.81, "below_conduction_band_eV": 0.86}, {"charges": "+1/0", "above_valence_band_eV": null, "below_conduction_band_eV": null}], "formation_energy_with_fermi_level_at_valence_band_top_eV": {"+2": 0.3, "+1": 1.12, "0": null}, "formation_energy_with_fermi_level_in_mid_gap_eV": 1.96, "growth_for_these_energies": {"chemical_potentials_from_elements_at_0_K_eV": {"O": -4.29}, "in_equilibrium_with": ["solid Ta₃I₇ from the Materials Project", "solid Ta₂O₅ (structure by analogy)"]}, "unpaired_electrons": {"+2": 0, "+1": 1}, "capture_of_a_carrier": {"charge_before": 2, "captures": "electron", "zero_phonon_line_eV": 0.86, "relaxation_energy_eV": 0.42, "mean_phonon_energy_meV": 57, "huang_rhys_factor": 7.4, "classical_barrier_to_nonradiative_capture_eV": 0.11, "emission_peak_if_radiative_eV": 0.44, "emission_width_at_300_K_eV": 0.41}}, "ground_state": {"method": "r²SCAN+rVV10", "program": "our DFT code", "energy_above_hull_meV_per_atom": 0, "magnetic_order": "none"}, "notes_on_the_results": {"notes": ["Aligned by the mean electrostatic potential, HSE06's valence-band top lies 0.36 eV below r²SCAN+rVV10's, and its conduction-band bottom 0.20 eV above r²SCAN+rVV10's, whose gap is 1.12 eV with the supercell's settings. These values leave out spin–orbit coupling, which narrows the ground state's gap by 0.04 eV. Unless it is said below, a deep level stays put while those edges move, so its depth changes by that edge's shift.", "The level (+1/0) isn't given: a further electron may well be held like the one before it, but this method can't show how deeply. It isn't known whether the defect can turn negative.", "At a charge of +1, with one unpaired electron and 69% of the atoms' spin on two Ta, its 2 nearest Ta (at first 1.93 Å away) move about 0.1 Å outwards. At a charge of +2, its 2 nearest Ta (at first 1.93 Å away) move about 0.15 Å outwards.", "By these energies the crystal can't form from I₂ and O₂ at 1000 K and 1 bar (−1.06 eV for I and −1.10 eV for O), so the growth that needs the least of those gases is taken, whether or not it is the best.", "At a charge of +2 the defect can capture an electron from the conduction-band bottom, which frees 0.86 eV. The atoms then move, by 2.9 amu^½ Å in mass-weighted distance, and give 0.42 eV to phonons, so the emission peaks at 0.44 eV. Of that relaxation, 0.21 eV is the correction for the cell's size, mostly for the ions' polarisation beyond it. The motion and its forces are only those within the cell. By the forces that set off that motion, the phonons' mean energy is 57 meV, and so the Huang–Rhys factor is 7.4. That makes the band 0.37 eV wide at half its height in the cold, and 0.41 eV at 300 K. The two states' parabolas cross 0.11 eV up, which is the classical barrier to capture without light. Any error in HSE06's gap passes into these energies. Stiff modes rule the phonons' mean energy, so the Huang–Rhys factor is a lower bound. In our tests in GaN, this method's emission peaks were 0.15 to 0.9 eV too low.", "These further numbers aren't settled. By r²SCAN+rVV10's own states, at +2, +1, 0 and −1, (+1/0) lies 0.02 eV inside the conduction band. A carrier in a wide orbital is counted from its band edge there, and moves with it from r²SCAN to HSE06. The energy of so spread an electron depends on the cell. At its one k-point, the perfect crystal's lowest empty level lies 0.25 eV above the conduction-band bottom.", "A separate search, for the crystal's doping limits, found this defect lower, with a formation energy at the valence-band top of −0.21 eV at a charge of +4. So which charges are stable isn't settled, nor is any level or energy that this undercuts.", "These numbers aren't settled, and are only for information. The charges that came out stable are +2, +1 and 0. With the Fermi level at the valence-band top, the formation energy came out at 2.75 eV or less at a charge of 0. A bound isn't a run's energy, but that of the next charge with a weakly bound carrier added."]}, "run_times": {"this_property": ["Our DFT code, r²SCAN single point (8 atoms, 48 k-points): 9 s on 4 vCPUs (Intel Xeon Platinum 8375C).", "Our DFT code, r²SCAN single point (8 atoms, 200 k-points): 3 s on one H100 GPU.", "Our DFT code, r²SCAN single point with band energies, 4 runs (8 atoms): from 5 s (48 k-points, bands at 10 k-points) to 16 s (48 k-points, bands at 109 k-points) on 4 vCPUs, summing to 38 s.", "Our DFT code, HSE06 single point with band energies (8 atoms, 80 k-points, bands at 4 k-points): 2.5 min on 16 vCPUs (AMD EPYC).", "Our DFT code, r²SCAN DFPT Γ-point phonons, permittivity and Born charges with their ground state (8 atoms, 120 k-points, further k-points of its own for the field's response): 5 s on one H100 GPU.", "pydefect, finite-size charge corrections, 13 runs: 2 to 3 s each on 4 vCPUs, summing to 35 s.", "Its runs, timed or not, include those on the perfect crystal, and any on an element, but not those behind its hull of competing phases."]}}